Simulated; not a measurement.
{"formula": "La4Mg", "space_group": "I4/mmm", "property": "magnetic ground state among collinear orders", "method": {"name": "r²SCAN", "program": "dft", "known_error": "On metals with no moment on V to Ni or in an f shell in our tests, it told rightly whether a magnet has a net moment or is an antiferromagnet in 4 of 7, gave moments to 7 of 18 that have no magnetic order, and made weak magnets' moments several times too large. Its competing phases and elements may have used any of our builds. Put on one zero, their energies agreed within 0.13 meV per atom in nine of ten, but about one magnetic run in fifty ended in another state."}, "notes": ["The moments are spins alone, and a site's is that within a sphere whose radius is about 0.4 of its atom's shortest bond.", "A label such as La1 counts that element's sites, in the structure's order.", "The polarisation is averaged over about 0.1 eV.", "r²SCAN can give a metal moments that are too large, or that the real one lacks, and can choose the wrong order."], "caution": "Some of these results are doubtful; see the notes after them.", "values": {"magnetic_order": "ferromagnetic", "kind_of_order_is_decided_in_this_method": true, "net_moment_μB_per_formula_unit": 0.65, "magnetisation_T": 0.043, "site_moments_μB": {"La1": -0.06, "La2": 0.25, "Mg": -0.12}, "spin_polarisation_at_fermi_level_percent": 13, "list_of_orders": [{"order": "parallel spins", "energy_meV_per_magnetic_atom": 0}, {"order": "spins opposed in half of the La2–La2 pairs at 3.85 Å and none at 4.29 Å", "energy_meV_per_magnetic_atom": 15.7}, {"order": "spins opposed in none of the La2–La2 pairs at 3.85 Å and all at 4.29 Å", "energy_meV_per_magnetic_atom": 20}]}, "structure": {"cell": {"a": 3.853, "c": 24.133}, "sites": [["La", "4e", 0, 0, 0.1958], ["La", "4e", 0, 0, 0.4117], ["Mg", "2a", 0, 0, 0]], "relaxed_in": "r²SCAN", "starting_structure": "a calculated one from the Materials Project"}, "ground_state": {"method": "r²SCAN", "program": "dft", "energy_above_hull_meV_per_atom": 0}, "notes_on_the_results": {"notes": ["By their coarse meshes of k-points, the list's energies can be several meV off.", "This is the lowest state found from nine collinear starts. The list's distances and energies, per magnetic atom, are from rougher runs with fewer k-points, on the structure relaxed from parallel spins. With the two compared states relaxed and with the full k-points, the best other state lies 18.5 meV per magnetic atom higher. The list leaves out further states, from +70 up. The atoms that count as magnetic here are half of the La."]}}